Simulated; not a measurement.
{"formula": "Co5Pt6Cu", "space_group": "Cmmm", "property": "orbital make-up of the electronic states", "method": {"name": "r²SCAN, with Löwdin's projections of the states", "program": "our DFT code", "known_error": "In our tests on 61 crystals, our DFT code and VASP agreed within 0.05 eV on a centre and 1 point on a share nine times in ten, but another choice of orbitals often changes a share by 10 to 60% of itself, and typically moves a centre by 0.1 eV, or by 0.3 for an early metal's d and 0.7 for a metal's p."}, "notes": ["Our DFT code projects the states on free atoms' orbitals, made orthogonal by Löwdin's method, and our own script averages over energy, so counts and shares are approximate.", "A shell's centre is the mean energy of the middle 80% of its filled states, over all its element's atoms, and its marks are the means around their 10% and 90% points. Its count includes its share of the bonds, so a formally empty shell has one too.", "Energies are from the Fermi level, and states are counted down to −12 eV. A shell may have gaps between its marks, so its centre is a mean and needn't be a level. Weight in a distant band can pull a mark far out, and the centre too.", "Densities of states are of both spins, and are converged to about 5%, except beside narrow peaks and in dips. Those at the Fermi level are averaged over about 0.1 eV, so beside a steep edge they take in its tail.", "The rest of the states lies in shells that aren't named, such as most elements' outer s, or in no orbital, as between the atoms. Most metals' empty p shells aren't projected on, so their neighbours' counts and shares take in part of that weight.", "These states are calculated without spin–orbit coupling, which would split Pt 5d.", "The remaining notes are on the crystal's structure and ground state.", "r²SCAN puts the magnetic metals Cr, Fe and Co too low in energy beside many of their compounds, so one that has been made can seem unstable, most of all where that element is among its competing phases.", "r²SCAN can give a metal moments that are too large, or that the real one lacks, and can choose the wrong order."], "structure": {"cell": {"a": 3.754, "b": 11.642, "c": 7.382}, "sites": [["Co", "2a", 0, 0, 0], ["Co", "4i", 0, 0.333, 0], ["Co", "4j", 0, 0.3262, 0.5], ["Pt", "4l", 0, 0.5, 0.2528], ["Pt", "8n", 0, 0.1664, 0.2477], ["Cu", "2d", 0, 0, 0.5]], "relaxed_in": "r²SCAN", "starting_structure": "a calculated one from the Alexandria database"}, "values": {"filled_shells": {"Co 3d": {"electrons_per_atom": 7.6, "centre_eV": -2.8, "lower_mark_eV": -5.2, "upper_mark_eV": -0.7}, "Pt 5d": {"electrons_per_atom": 9.0, "centre_eV": -3.68, "lower_mark_eV": -6.1, "upper_mark_eV": -1.2}, "Cu 3d": {"electrons_per_atom": 9.7, "centre_eV": -2.6, "lower_mark_eV": -4.5, "upper_mark_eV": -1.2}}, "states_at_the_fermi_level_per_eV_per_atom": 0.67, "mean_states_per_eV_per_atom_in_ranges_from_the_fermi_level": {"−1.5 to 0 eV": 1.18, "−0.3 to 0 eV": 0.73, "0 to 0.3 eV": 0.7, "0 to 1.5 eV": 0.81}, "shares_at_the_fermi_level_percent": {"Co 3d": 57, "Pt 5d": 25, "Cu 3d": 3, "the rest": 15}, "states_at_the_fermi_level_per_eV_per_atom_of_its_element": {"Co 3d": 0.92, "Pt 5d": 0.34, "Cu 3d": 0.24}}, "ground_state": {"method": "r²SCAN", "program": "our DFT code", "energy_above_hull_meV_per_atom": 14, "magnetic_order": "ferromagnetic"}, "notes_on_the_results": {"notes": ["Within 1.5 eV of the Fermi level the density of states, per eV and atom and averaged over about 0.1 eV, is highest (1.60) at −1.00 eV. Within 1.5 eV of the Fermi level it is lowest (0.45) at the upper end of that range."]}, "run_times": {"this_property": ["Our DFT code, r²SCAN single point with density of states (12 atoms, 500 k-points, 2,916-point k-mesh for the density of states, spin-polarised): 2.4 min on 16 vCPUs (AMD EPYC)."]}}